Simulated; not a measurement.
{"fragment": "MoBr4", "formula": "MoBr4", "face": "Mo₅Si₃(110)", "about": "Part of a network of reactions for the thermal atomic layer deposition of Mo5Si3 on itself. The slab was cut from the crystal at rev-vdW-DF2's lattice (a = 9.661, c = 4.905 Å), and is 6.8 Å thick, with its lowest 39% of atoms held and Si outermost. In rev-vdW-DF2 it had the lowest surface energy of 18 endings of 3 low-index faces that aren't polar, each in its smallest cell, at chemical potentials midway between those of the film's equilibria with its two neighbouring solids. In rev-vdW-DF2's tests of this slab with Cl, CO and an adatom, a finer k-mesh than the energies' moved an energy of adsorption by up to 0.01 eV (0.7%), a wider cell (where the site was the same) by 0.010 eV (0.5%), and more held layers by 0.11 eV (5.8%), where the percentages are of those energies' mean size.", "method": "Plane-wave PAW DFT. rev-vdW-DF2 made the structures and vibrations, from starts that learned potentials proposed, and r²SCAN+rVV10, optB88-vdW and RPBE are single points on those structures. optB88-vdW is close kin to rev-vdW-DF2, so their agreement shows little, and RPBE has no dispersion, so it binds large fragments too weakly. A star marks what is adsorbed. Each fragment is alone in its cell on a clean face, where a film that grows is crowded and rough. Energies are electronic, with no zero-point energy unless they say so. The slab is Mo30Si24, with its lowest 21 atoms held, in a cell of 1.01 nm² by 22.5 Å, with a dipole correction. Its k-mesh is 2×2 shifted for structures and 3×3 for energies, which are extrapolated from a Gaussian smearing of 0.2 eV. Each energy had a search for lower electronic states. rev-vdW-DF2's also tested for a magnet, and the other methods have spin only where it found one. Free molecules and solids were relaxed in rev-vdW-DF2 too, in cells and meshes of their own, and each method has one cutoff for them and the slab. Atoms count as bonded within 1.22 times the sum of their covalent radii plus 0.1 Å, and hollows of different stacking aren't told apart. Wavenumbers are with the slab held still, so by the reduced mass the stretch of a bond to one of its atoms is too low, by up to about half where that atom is much the lighter.", "search": "The learned potential PET-MAD relaxed 112 starts, which were made by bringing the free molecule down onto the face, and as that could put its centre on the slab, 72 more that were docked. It then tried 96 changes to the lowest. Another learned potential relaxed 144 more starts. DFT relaxed 5 of the proposed structures.", "known_errors": ["Against 9 binding energies of H, O and small molecules on Ru, Rh and Ir, derived from measurements, the mean absolute error was 0.33 eV (29% of the mean size) in rev-vdW-DF2, 0.49 (43%) in r²SCAN+rVV10, 0.33 (29%) in optB88-vdW and 0.29 (25%) in RPBE. In rev-vdW-DF2, all of them were too strong. RPBE's error is mostly that of NH₃ and two alkanes, which it binds too weakly or not at all. In rev-vdW-DF2, 7 differences between them of over 0.2 eV (0.61 on average) were 25% off, and 100% had the right sign. So rev-vdW-DF2 missed our pass mark (0.2 eV and 25%, with differences under 50% off and 85% right in sign). Trends between faces are barely tested. No measured case had a halogen, a precursor or a large ligand, or was on Mo or a compound.", "In all 26 whole reactions that were checked against tabulated enthalpies (of metal halides, carbonyls and RuO₄), all four methods put the way from the gaseous precursor to the film too far uphill, by a mean 1.6 to 1.9 eV a molecule (47% to 57% of the mean size). Their spread doesn't show this error, and how it's shared among the steps is unknown.", "A random 75 early fragments were searched again, about three times as hard and from another seed. In rev-vdW-DF2 that found a state over 0.1 eV lower (3% of a mean formation energy) in 6 of them, by at most 0.8 eV. The larger ones among them had had about 50 to 65 starts on PET-MAD, where later ones have 112."], "first_starts_that_became_something_else_on_PET-MAD": {"MoBr3* + Br*": 73}, "adsorption_energy_eV": {"reaction": "MoBr4(g) → MoBr4*", "unpaired_electrons_in_the_gas": 2, "rev-vdW-DF2": -3.17, "r²SCAN+rVV10": -3.04, "optB88-vdW": -3.13, "RPBE": -1.44, "range": "1.73 eV, 64% of their mean size (0.13 eV without RPBE)", "signs": "agree"}, "formation_energy_eV": {"reaction": "Mo(solid) + 4 HBr(g) → MoBr4* + 2 H2(g)", "rev-vdW-DF2": -4.0, "r²SCAN+rVV10": -4.26, "optB88-vdW": -4.29, "RPBE": -2.48, "range": "1.81 eV, 48% of their mean size (0.29 eV without RPBE)", "signs": "agree"}, "desorption": {"about": "Whole, by detailed balance with an ideal gas, assuming that every collision sticks with no barrier, on 15 sites a nm². It may react sooner. The adsorbate's atoms vibrate harmonically on a rigid slab, with imaginary modes and those under 50 cm⁻¹ raised to that, which understates the entropy of what is loosely bound.", "°C": [200, 300, 400], "rev-vdW-DF2_zero_point_change_on_adsorbing_eV": 0.02, "free_energy_of_adsorption_at_10_Pa_eV": {"rev-vdW-DF2": [-1.72, -1.43, -1.15], "r²SCAN+rVV10": [-1.58, -1.29, -1.01], "optB88-vdW": [-1.67, -1.38, -1.1], "RPBE": [0.02, 0.3, 0.59]}, "log10_rate_constant_per_s": {"rev-vdW-DF2": [-14.7, -9.0, -5.1], "r²SCAN+rVV10": [-13.2, -7.8, -4.0], "optB88-vdW": [-14.2, -8.6, -4.7], "RPBE": [3.8, 6.2, 7.9], "range": [18.5, 15.2, 13.0], "range_without_RPBE": [1.5, 1.2, 1.1]}}, "in_rev-vdW-DF2": {"bonded": "Mo to 1 Mo and 2 Si; Br to 2 Mo", "bonds_to_the_slab_Å": {"Mo1–Si(s)": [2.45, 2.45], "Mo1–Mo(s)": [2.9], "Br4–Mo(s)": [2.68, 2.78]}, "own_bonds_Å": {"Mo1–Br2": 2.55, "Mo1–Br3": 2.55, "Mo1–Br4": 2.65, "Mo1–Br5": 2.49}, "bader_charge_e": -0.89, "bader_charges_e": {"Mo1": 0.84, "Br2": -0.42, "Br3": -0.42, "Br4": -0.46, "Br5": -0.42}, "work_function_eV": {"clean": 4.92, "with_it": 5.43}, "d_band_centre_of_the_bonded_atoms_when_clean_eV": -0.32, "moment_of_the_cell_μB": 0.22, "largest_move_of_a_slab_atom_Å": 0.18, "wavenumbers_cm-1": "27 34 42 42 66 76 93 94 109 138 150 161 232 233 251", "poses_and_their_eV_above_it_on_the_structures_mesh": [["Mo to 1 Mo and 2 Si; Br to 2 Mo", 0.0], ["Mo to 2 Mo and 1 Si; Br to 2 Mo (×2)", 0.27]], "structure_Å": "Mo1 0.00 0.00 1.83; Br2 2.00 -1.47 2.41; Br3 -1.61 1.89 2.41; Br4 1.80 1.93 1.51; Br5 -1.48 -1.59 3.04; Mo(s) 0.78 0.83 -0.84; Si(s) 0.16 -1.64 0.02; Si(s) -1.64 0.03 0.01; Mo(s) 2.58 2.77 -0.91"}, "doubts": ["Some of these results are doubtful; see the notes after them."], "notes_on_the_results": {"doubts": ["In DFT 3 of its 5 starts didn't stay whole, and the lowest of those became MoBr3* + Br*, so this minimum may be a high and short-lived one, whose energy is no guide to how strongly the face binds it."]}, "run_times": ["a search for a fragment's poses with the learned potential PET-MAD (59 atoms): 985 s on 16 vCPUs (Intel Xeon).", "relaxations with a learned potential, and not DFT (59 atoms): 26 s on one shared H100.", "rev-vdW-DF2 relaxation of a slab, 6 runs (54 to 59 atoms): 20 to 1,097 s each on 16 vCPUs (AMD EPYC, Intel Xeon).", "rev-vdW-DF2 single point on a slab, with a search for lower electronic states, 3 runs (54 to 59 atoms): 14 to 340 s each on 16 vCPUs (AMD EPYC, Intel Xeon).", "r²SCAN+rVV10 single point on a slab, with a search for lower electronic states, 2 runs (54 to 59 atoms): 105 to 563 s each on 16 vCPUs (Intel Xeon).", "optB88-vdW single point on a slab, with a search for lower electronic states, 2 runs (54 to 59 atoms): 19 to 248 s each on 16 vCPUs (AMD EPYC).", "RPBE single point on a slab, with a search for lower electronic states, 2 runs (54 to 59 atoms): 16 to 250 s each on 16 vCPUs (AMD EPYC, Intel Xeon).", "rev-vdW-DF2 force constants of an adsorbate by finite differences in the DFT code (59 atoms): 578 s on 16 vCPUs (AMD EPYC)."]}